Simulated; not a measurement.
{"formula": "KCoCl3", "space_group": "P6_3/mmc", "property": "band gap", "method": {"name": "HSE06, without phonons or spin–orbit coupling", "program": "dft", "known_error": "In our tests on 44 magnetic insulators of 3d metals, HSE06 missed the measured gap, mostly an edge of absorption, by 0.7 eV on average, and was usually too wide."}, "notes": ["Whether the gap is direct is judged in the zone of the magnetic cell, which is twice as large as the crystal's primitive cell and folds its bands.", "Excitations within a partly filled d shell can absorb light far below this gap.", "The remaining notes are on the crystal's structure and ground state.", "r²SCAN+U can choose the wrong magnetic order, or give one to a crystal that really has none."], "caution": "The crystal's structure or ground state is in some doubt; see the notes after the results.", "values": {"band_gap_eV": 4.3, "gap_type": "indirect, but nearly direct", "least_direct_gap_eV": 4.32, "sizes_of_the_largest_moments_within_atomic_spheres_μB": {"Co": 2.67}}, "structure": {"cell": {"a": 6.929, "c": 5.931}, "sites": [["K", "2c", "1/3", "2/3", 0.25], ["Co", "2a", 0, 0, 0], ["Cl", "6h", 0.8375, 0.675, 0.25]], "relaxed_in": "r²SCAN+U (U = 2.3 eV on Co)", "starting_structure": "a calculated one from the Open Quantum Materials Database"}, "ground_state": {"method": "r²SCAN+U", "program": "dft", "energy_above_hull_meV_per_atom": 22, "band_gap_eV": 2.95, "magnetic_order": "antiferromagnetic"}, "notes_on_the_results": {"notes": ["The remaining notes are on the crystal's structure and ground state.", "Another structure of this formula, one built by analogy with a form of KMnCl₃, in space group Pnma, lies 22 meV per atom below the crystal."]}, "run_times": {"this_property": ["HSE06 single point with band energies (20 atoms, 18 k-points, bands at 7 k-points, spin-polarised): 72 s on 16 vCPUs (Intel Xeon)."]}}